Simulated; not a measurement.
{"formula": "TlCaO2Cl", "space_group": "P2_1/m", "property": "spin–orbit splittings at the band edges", "method": {"name": "r²SCAN with spin–orbit coupling", "program": "dft", "known_error": "In our tests on 11 semiconductors with no atom heavier than tellurium, r²SCAN's split-off energies were typically 5% under the measured ones (in Carrier and Wei, arXiv:cond-mat/0403409), while its gaps are usually too narrow, and its spin splittings have had only one test against measurement (Sakano et al., arXiv:1205.3005)."}, "notes": ["The bands, and so the gap, were made self-consistent with spin–orbit coupling, with no atom moved.", "The crystal has an inversion, which with time reversal keeps every level twofold, so no band's spins are split.", "Coordinates of k are in the reciprocal axes of the conventional cell.", "The remaining notes are on the crystal's structure and ground state.", "The gap in r²SCAN is typically 20 to 30% too narrow, by our tests."], "structure": {"cell": {"a": 6.392, "b": 4.107, "c": 8.106, "beta": 93.32}, "sites": [["Tl", "2e", 0.0746, 0.25, 0.1482], ["Ca", "2e", 0.2062, 0.25, 0.6074], ["Cl", "2e", 0.4704, 0.25, 0.3103], ["O", "2e", 0.1031, 0.25, 0.8947], ["O", "2e", 0.9718, 0.25, 0.3813]], "relaxed_in": "r²SCAN", "starting_structure": "a calculated one from the Alexandria database"}, "values": {"r²SCAN_gap_without_the_coupling_eV": 2.27, "r²SCAN_gap_with_the_coupling_eV": 2.27, "valence_top_at": "near k = (0, 0.46, 0)", "conduction_bottom_at": "Γ", "valence_spin_splitting_meV": 0, "valence_spin_splitting_coefficient_α_eV_Å": 0, "conduction_spin_splitting_meV": 0, "conduction_spin_splitting_coefficient_α_eV_Å": 0}, "ground_state": {"method": "r²SCAN", "program": "dft", "energy_above_hull_meV_per_atom": 55, "magnetic_order": "none"}, "notes_on_the_results": {"notes": ["Without the coupling, neither edge is a threefold level that lies clear of the other bands, so no split-off energy is given."]}, "run_times": {"this_property": ["r²SCAN+SOC single point with band energies (10 atoms, 48 k-points, with a search for the band edges over many further k-points): 13 s on 16 vCPUs (Intel Xeon)."]}}